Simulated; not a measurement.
{"formula": "La2Mn2Se5", "space_group": "Ima2", "property": "orbital make-up of the electronic states", "method": {"name": "r²SCAN+rVV10, with Löwdin's projections of the states", "program": "our DFT code", "known_error": "In our tests on 61 crystals, our DFT code and VASP agreed within 0.05 eV on a centre and 1 point on a share nine times in ten, but another choice of orbitals often changes a share by 10 to 60% of itself, and typically moves a centre by 0.1 eV, or by 0.3 for an early metal's d and 0.7 for a metal's p."}, "notes": ["Our DFT code projects the states on free atoms' orbitals, made orthogonal by Löwdin's method, and our own script averages over energy, so counts and shares are approximate.", "A shell's centre is the mean energy of the middle 80% of its filled states, over all its element's atoms, and its marks are the means around their 10% and 90% points. Its count includes its share of the bonds, so a formally empty shell has one too.", "Energies are from the valence-band top, and states are counted down to −12 eV, or −17 for La 5d and Se 4p. A shell may have gaps between its marks, so its centre is a mean and needn't be a level. Weight in a distant band can pull a mark far out, and the centre too.", "The shares of the highest filled and the lowest empty state are means over any states that are degenerate with them. Those within 0.3 eV can differ, since a flatter band nearby can outweigh that state.", "The rest of the states lies in shells that aren't named, such as most elements' outer s, or in no orbital, as between the atoms. Most metals' empty p shells aren't projected on, so their neighbours' counts and shares take in part of that weight.", "The d shell of La is wide enough to take in part of the neighbours' states, so its weight in the filled states can be too high.", "The f shell of La is empty in the free atom, so its count is mixed in from other states, and its weight in the filled states depends much on the projection.", "r²SCAN puts the empty f levels of La too low, so their share of the lowest empty states can be too high.", "These states are calculated without spin–orbit coupling, which would split Se 4p.", "The remaining notes are on the crystal's structure and ground state.", "Without a U, the gap in r²SCAN+rVV10 of a compound with moments on an open d shell can be several times too narrow.", "r²SCAN+rVV10 can choose the wrong magnetic order, or give one to a crystal that really has none."], "values": {"filled_shells": {"La 5d": {"electrons_per_atom": 1.7, "centre_eV": null, "lower_mark_eV": null, "upper_mark_eV": -1.8}, "La 4f": {"electrons_per_atom": 0.2, "centre_eV": -2.28, "lower_mark_eV": -4.0, "upper_mark_eV": -1.1}, "Mn 3d": {"electrons_per_atom": 5.3, "centre_eV": -3.25, "lower_mark_eV": -4.5, "upper_mark_eV": -1.3}, "Se 4p": {"electrons_per_atom": 4.8, "centre_eV": -3.15, "lower_mark_eV": -4.9, "upper_mark_eV": -1.4}}, "shares_within_0.3_eV_of_the_valence_band_top_percent": {"Se 4p": 60, "Mn 3d": 30, "La 5d": 3, "La 4f": 2, "the rest": 4}, "shares_within_0.3_eV_of_the_conduction_band_bottom_percent": {"La 5d": 56, "La 4f": 18, "Mn 3d": 13, "Se 4p": 6, "the rest": 7}, "shares_of_the_highest_filled_state_percent": {"Se 4p": 65, "Mn 3d": 25, "La 5d": 4, "La 4f": 3, "the rest": 4}, "shares_of_the_lowest_empty_state_percent": {"La 5d": 67, "Mn 3d": 14, "La 4f": 11, "Se 4p": 2, "the rest": 7}}, "structure": {"cell": {"a": 18.657, "b": 7.416, "c": 6.878}, "sites": [["La", "8c", 0.1029, 0.0456, 0], ["Mn", "4a", 0, 0, 0.4734], ["Mn", "4b", 0.25, 0.5871, 0.0491], ["Se", "4b", 0.25, 0.5935, 0.4186], ["Se", "8c", 0.0221, 0.7349, 0.2387], ["Se", "8c", 0.1438, 0.0811, 0.4278]], "relaxed_in": "r²SCAN+rVV10", "starting_structure": "a calculated one from the Alexandria database"}, "ground_state": {"method": "r²SCAN+rVV10", "program": "our DFT code", "energy_above_hull_meV_per_atom": 102, "magnetic_order": "antiferromagnetic"}, "notes_on_the_results": {"notes": ["Part of La 5d lies far down, among the s bands, which pull its lower mark down to −11.7 eV, and can pull its centre too, which comes out at −4.05 eV, so neither is given as a value."]}, "run_times": {"this_property": ["Our DFT code, r²SCAN+rVV10 single point with density of states (36 atoms, 60 k-points, 192-point k-mesh for the density of states, spin-polarised): 7.7 min on 16 vCPUs (AMD EPYC)."]}}